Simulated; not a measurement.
{"formula": "AgCu3Se3", "space_group": "R-3", "property": "band gap", "method": {"name": "HSE06, without phonons or spin–orbit coupling", "program": "dft", "known_error": "In our tests HSE06 closed several narrow gaps, of up to 0.3 eV, and an optical one of 0.75 eV. A zero can also be false where the real crystal has a lower symmetry."}, "notes": ["The calculation keeps the crystal's symmetry, so it could miss a gap that needs orbitals or charges to order, or atoms to pair."], "values": {"band_gap_eV": 0.0}, "structure": {"cell": {"a": 6.693, "c": 20.649}, "sites": [["Ag", "6c", 0, 0, 0.166], ["Cu", "18f", 0.0013, 0.34, 0.6317], ["Se", "18f", 0.0025, 0.3379, 0.0831]], "relaxed_in": "r²SCAN", "starting_structure": "a calculated one from the Alexandria database"}, "ground_state": {"method": "r²SCAN", "program": "dft", "energy_above_hull_meV_per_atom": 36, "band_gap_eV": 0.0, "magnetic_order": "none"}, "run_times": {"this_property": ["HSE06 single point with band energies (14 atoms, 4×4×4 k-mesh, bands at 6 k-points): 5.0 min on 16 vCPUs (Intel Xeon).", "HSE06 single point (14 atoms, 4×4×4 k-mesh): 59 s on 16 vCPUs (AMD EPYC).", "Together these used 95 vCPU-minutes."]}}